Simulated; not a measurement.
{"formula": "HgMnSe2", "space_group": "R-3m", "property": "relaxed structure and formation energy", "method": {"name": "r²SCAN+rVV10", "program": "our DFT code"}, "notes": ["A learned potential took the relaxation's first steps, and DFT finished it. No distortion of lower symmetry was looked for, except any that an order of spins or orbitals brings, so the crystal may be unstable against one.", "The values with spin–orbit coupling rest on a further run, with no atom moved and the spins started along c. All the others leave it out. In our tests on six compounds, our DFT code and VASP differed by 0.01 eV per atom on average in the coupling's effect on the formation energy.", "The hull is built from a list of measured and predicted phases of these elements, in the same method. Most of those were relaxed by a learned potential and then loosely by DFT, which in a few left the potential's cell as it was.", "In our tests the cohesive energies of 22 transition metals missed by 0.4 eV per atom on average, and a compound carries its elements' errors in proportion.", "The states at the Fermi level are averaged over about 0.1 eV.", "Without a U, r²SCAN+rVV10 can turn an insulating sulfide or selenide with moments into a metal, as r²SCAN did GaV₄S₈ in our tests, though most such metals had no gap in HSE06 either.", "r²SCAN+rVV10 can give a metal moments that are too large, or that the real one lacks, and can choose the wrong order."], "caution": "Some of these results are doubtful; see the notes after them.", "structure": {"cell": {"a": 3.523, "c": 25.727}, "sites": [["Hg", "3a", 0, 0, 0], ["Mn", "3b", 0, 0, 0.5], ["Se", "6c", 0, 0, 0.2216]], "relaxed_in": "r²SCAN+rVV10", "before_relaxation": {"source": "a calculated one from the Alexandria database", "space_group": "R-3m", "cell": {"a": 3.483, "c": 28.096}, "sites": [["Hg", "3a", 0, 0, 0], ["Mn", "3b", 0, 0, 0.5], ["Se", "6c", 0, 0, 0.2179]]}}, "values": {"formation_energy_eV_per_atom": -0.494, "energy_above_hull_meV_per_atom": 98, "cohesive_energy_eV_per_atom": 2.9, "band_gap_eV": 0.0, "states_at_fermi_level_per_eV_per_atom": 0.16, "unenhanced_sommerfeld_coefficient_mJ_per_K2_per_mol_of_atoms": 0.38, "density_g_per_cm3": 7.45, "volume_Å3_per_atom": 23.04, "magnetic_order": "ferromagnetic", "kind_of_order_is_decided_in_this_method": false, "net_moment_μB_per_formula_unit": 3.0, "formation_energy_with_spin_orbit_eV_per_atom": -0.477, "band_gap_with_spin_orbit_eV": 0.0, "states_at_fermi_level_with_spin_orbit_per_eV_per_atom": 0.17, "dimensions_of_bonding": 3, "is_polar": false, "nearest_neighbours_Å": {"Mn–Se": 2.48, "Hg–Se": 3.52}, "neighbours": {"Hg": "6 Se at 3.52 Å and 6 Hg at 3.52 Å", "Mn": "6 Se at 2.48 Å [MnSe₆ octahedron]", "Se": "3 Mn at 2.48 Å and 3 Hg at 3.52 Å"}, "shortest_distances_of_other_pairs_Å": {"Mn–Mn": 3.52}, "lowest_mixture_of_other_formulas": [{"formula": "HgSe", "space_group": "P3_221", "share_of_atoms": 0.5, "formation_energy_eV_per_atom": -0.254, "structure_is_from": "the Materials Project"}, {"formula": "MnSe", "space_group": "P6_3/mmc", "share_of_atoms": 0.5, "formation_energy_eV_per_atom": -0.93, "structure_is_from": "the Materials Project"}], "energy_above_that_mixture_meV_per_atom": 98}, "notes_on_the_results": {"notes": ["Through its 6 Se, Hg shares edges with 6 Hg and 6 Mn, and corners with 6 Mn. Through its 6 Se, Mn shares edges with 6 Hg and 6 Mn, and corners with 6 Hg.", "The crystal's strongest bonds, judged by their lengths, formed layers before its relaxation, and now form a three-dimensional network. A bond that joins them, Hg–Se, has shortened from 3.82 to 3.52 Å.", "The formation energy is relative to solid Hg, antiferromagnetic δ-Mn (lower in r²SCAN+rVV10 than its usual form) and trigonal Se.", "Another structure of this formula, one built by analogy with a form of ZnMnSe₂, in space group R3m, lies 59 meV per atom below the crystal. That structure has a formation energy of −0.553 eV per atom and 26.8 Å³ per atom, and is listed with 4 atoms in its primitive cell. On its own mesh of k-points, that structure's gap is 0.6 eV in r²SCAN+rVV10 (a full calculation may find another magnetic order, and a gap that differs by about 1 eV).", "The HgSe in the mixture lies 24 meV per atom below its usual form, which is in space group F-43m (COD 9000047).", "The magnetic order is undecided, since the lowest states are too close to rank with confidence.", "It has no gap, as the valence and conduction bands overlap, by at least 0.27 eV.", "With spin–orbit coupling it has no gap, as the valence and conduction bands, of both spins together, overlap by at least 0.44 eV. Without it there is none, as they overlap by at least 0.27 eV. The two overlaps come from different k-points, so a change in them needn't all be the coupling's."], "on_the_method": {"known_error": "On compounds with a large volume per atom in our tests, it missed measured formation enthalpies by 0.06 eV per atom and volumes by 1.7% on average. Its competing phases and elements may have used any of our builds. Put on one zero, their energies agreed within 0.13 meV per atom in nine of ten, but about one magnetic run in fifty ended in another state."}}, "run_times": {"relaxation_and_ground_state": ["The learned potential PET-OMat, first guess at the structure, which DFT may not use (4 atoms): 7 s on 4 vCPUs (Intel Xeon).", "Our DFT code, r²SCAN+rVV10 single point, 8 runs (spin-polarised): from 9 s (4 atoms, 100 k-points) to 21 s (8 atoms, 289 k-points, light settings) on 4 vCPUs (Intel Xeon), summing to 2.0 min.", "Our DFT code, r²SCAN+rVV10 single point, 6 runs (spin-polarised, light settings): from 5 s (8 atoms, 392 k-points) to 52 s (16 atoms, 400 k-points) on 16 vCPUs, summing to 2.0 min.", "Our DFT code, r²SCAN+rVV10 relaxation, 7 runs (spin-polarised): from 12 s (4 atoms, 432 k-points, 6 steps) to 3.8 min (16 atoms, 784 k-points, 4 steps) on 16 vCPUs, summing to 6.2 min.", "Our DFT code, r²SCAN+rVV10 single point with band energies, 5 runs (4 atoms, 3,136 k-points, spin-polarised): from 17 s (bands at 1,009 k-points) to 27 s (bands at 267 k-points) on 16 vCPUs, summing to 1.7 min.", "Our DFT code, r²SCAN+rVV10 single point with density of states (4 atoms, 2,000 k-points, spin-polarised): 8 s on 16 vCPUs (AMD EPYC).", "Our DFT code, r²SCAN+rVV10+SOC single point with density of states (4 atoms, 2,000 k-points): 52 s on 16 vCPUs (Intel Xeon).", "Our DFT code, r²SCAN+rVV10+SOC single point with band energies (4 atoms, 2,000 k-points, bands at 16 k-points): 14 s on 16 vCPUs (AMD EPYC).", "Together these used 3.1 vCPU-hours."]}}